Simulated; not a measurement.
{"formula": "MnRhTiSe4", "space_group": "Cm", "property": "orbital make-up of the electronic states", "method": {"name": "r²SCAN, with Löwdin's projections of the states", "program": "our DFT code", "known_error": "In our tests on 61 crystals, our DFT code and VASP agreed within 0.05 eV on a centre and 1 point on a share nine times in ten, but another choice of orbitals often changes a share by 10 to 60% of itself, and typically moves a centre by 0.1 eV, or by 0.3 for an early metal's d and 0.7 for a metal's p."}, "notes": ["Our DFT code projects the states on free atoms' orbitals, made orthogonal by Löwdin's method, and our own script averages over energy, so counts and shares are approximate.", "A shell's centre is the mean energy of the middle 80% of its filled states, over all its element's atoms, and its marks are the means around their 10% and 90% points. Its count includes its share of the bonds, so a formally empty shell has one too.", "Energies are from the Fermi level, and states are counted down to −12 eV, or −17 for Ti 3d and Se 4p. A shell may have gaps between its marks, so its centre is a mean and needn't be a level. Weight in a distant band can pull a mark far out, and the centre too.", "Densities of states are of both spins, and are converged to about 5%, except beside narrow peaks and in dips. Those at the Fermi level are averaged over about 0.1 eV, so beside a steep edge they take in its tail.", "The rest of the states lies in shells that aren't named, such as most elements' outer s, or in no orbital, as between the atoms. Most metals' empty p shells aren't projected on, so their neighbours' counts and shares take in part of that weight.", "These states are calculated without spin–orbit coupling, which would split Se 4p.", "The remaining notes are on the crystal's structure and ground state.", "Without a U, r²SCAN can turn an insulating sulfide or selenide with moments into a metal, as r²SCAN did GaV₄S₈ in our tests, though most such metals had no gap in HSE06 either.", "r²SCAN can give a metal moments that are too large, or that the real one lacks, and can choose the wrong order."], "values": {"filled_shells": {"Mn 3d": {"electrons_per_atom": 5.4, "centre_eV": -3.65, "lower_mark_eV": -5.1, "upper_mark_eV": -1.7}, "Rh 4d": {"electrons_per_atom": 8.0, "centre_eV": -3.13, "lower_mark_eV": -5.4, "upper_mark_eV": -1.3}, "Ti 3d": {"electrons_per_atom": 2.8, "centre_eV": -3.07, "lower_mark_eV": -7.4, "upper_mark_eV": -0.7}, "Se 4p": {"electrons_per_atom": 4.6, "centre_eV": -4.05, "lower_mark_eV": -6.1, "upper_mark_eV": -1.6}}, "states_at_the_fermi_level_per_eV_per_atom": 0.3, "mean_states_per_eV_per_atom_in_ranges_from_the_fermi_level": {"−1.5 to 0 eV": 0.33, "−0.3 to 0 eV": 0.34, "0 to 0.3 eV": 0.45, "0 to 1.5 eV": 0.86}, "shares_at_the_fermi_level_percent": {"Rh 4d": 28, "Ti 3d": 28, "Se 4p": 26, "Mn 3d": 10, "the rest": 7}, "states_at_the_fermi_level_per_eV_per_atom_of_its_element": {"Mn 3d": 0.2, "Rh 4d": 0.6, "Ti 3d": 0.6, "Se 4p": 0.14}}, "structure": {"cell": {"a": 13.627, "b": 3.622, "c": 6.224, "beta": 115.57}, "sites": [["Mn", "2a", 0, 0, 0], ["Rh", "2a", 0.2539, 0, 0.2916], ["Ti", "2a", 0.7456, 0, 0.6854], ["Se", "2a", 0.1146, 0, 0.4598], ["Se", "2a", 0.3567, 0, 0.0163], ["Se", "2a", 0.6402, 0, 0.985], ["Se", "2a", 0.8812, 0, 0.5307]], "relaxed_in": "r²SCAN", "starting_structure": "a calculated one from the Open Quantum Materials Database"}, "ground_state": {"method": "r²SCAN", "program": "our DFT code", "energy_above_hull_meV_per_atom": 39, "magnetic_order": "ferrimagnetic"}, "notes_on_the_results": {"notes": ["Within 1.5 eV of the Fermi level the density of states, per eV and atom and averaged over about 0.1 eV, is highest (1.25) at +1.10 eV. Within 1.5 eV of the Fermi level it is lowest (0.14) at −0.50 eV."]}, "run_times": {"this_property": ["Our DFT code, r²SCAN single point with density of states (7 atoms, 700 k-points, 4,332-point k-mesh for the density of states, spin-polarised): 3.3 min on 16 vCPUs (AMD EPYC)."]}}